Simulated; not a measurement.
{"subject": "InP with Ge on 6.25% of the P sites (1.2×10²¹ cm⁻³)", "series": ["Dopants on 6.25% of the P sites of InP (1.2×10²¹ cm⁻³)", "Ge on P in InP"], "host": {"name": "InP", "space_group": "F-43m", "conventional_vectors_ang": {"a": [5.886, 0.0, 0.0], "b": [0.0, 5.886, 0.0], "c": [0.0, 0.0, 5.886]}, "about": "Its lattice was relaxed beforehand in our DFT code, with r²SCAN+rVV10.", "conduction_edge_at": "Γ", "valence_edge_at": "Γ"}, "cell": {"about": "One neutral dopant in a periodic cell with the undoped lattice, so the dopants form an ordered array, all of them substitutional, with no pairs, clusters or compensating defects. It doesn't show whether so much can be dissolved, or how much of it would be active in a real sample. In particular, one neutral dopant can't form a negative DX centre by taking another's electron.", "formula": "In16P15Ge", "nearest_dopants_apart_ang": 10.2, "vectors_ang": [[-5.886, 5.886, 5.886], [5.886, -5.886, 5.886], [5.886, 5.886, -5.886]]}, "structure": {"method": "r²SCAN in VASP 6.6.1 (our patched build), on a k-mesh of 3×3×3, through Γ, with our own optimiser. PBEsol first relaxed 6 starts with no symmetry in a cell of 64 atoms: the dopant on its site, with its neighbours moved out or in, with a bond broken in either of two ways, and shaken. r²SCAN then relaxed the lowest few there, each with the symmetry that it nearly had, and the best once more with no symmetry and a bond stretched. The lowest, and up to three others that might be lower at this concentration, were then relaxed in this cell. A form with less symmetry is taken only if it's lower by about 0.03 eV. In r²SCAN, a dopant whose valence differs from the replaced atom's began with a moment, and unless one is given lost it, or was lower without it. A hybrid's own relaxation, which wasn't run, might trap a carrier that this leaves free.", "site": "P site, beside 4 In", "point_group": "-43m", "keeps_the_site's_symmetry": true, "dopant's_move_ang": 0.0, "bonds_ang": ["In 2.574", "In 2.574", "In 2.574", "In 2.574"], "the_replaced_atom's_bonds_ang": ["In 2.549", "In 2.549", "In 2.549", "In 2.549"], "atoms_near_the_dopant_ang": ["Ge 0.000 0.000 0.000", "In -1.486 1.486 1.486", "In -1.486 -1.486 -1.486", "In 1.486 -1.486 1.486", "In 1.486 1.486 -1.486", "P 0.005 -2.957 2.957", "P 0.005 2.957 -2.957", "P -2.957 0.005 2.957", "P 2.957 2.957 -0.005", "P 2.957 -0.005 2.957", "P -2.957 2.957 0.005", "P -0.005 2.957 2.957", "P -0.005 -2.957 -2.957", "P 2.957 0.005 -2.957", "P 2.957 -2.957 0.005", "P -2.957 -0.005 -2.957", "P -2.957 -2.957 -0.005"]}, "lattice_strain": {"method": "r²SCAN in VASP 6.6.1 (our patched build): the doped cell's stress, less the undoped cell's and corrected for the plane waves' cutoff and the forces left on its atoms, over the host's stiffness. This is the strain that would free the cell, to first order, averaged over the dopant's orientations. It includes the free carriers' own effect. The bands below are at the undoped lattice, and the gap's further change is the undoped host's under this strain, in r²SCAN.", "known_error": "Against measured lattices, for 17 dopants in Si, Ge, diamond, GaAs, GaSb and two oxides, the median error in the strain over the dopants' density was 0.25 Å³, or 9%, with every sign right, which passed our check. In those oxides, Nb's in SrTiO₃ was 1% too large, and Sn's in In₂O₃ 37% too small. It has no layered host.", "mean_linear_strain_percent": 0.24, "linear_strain_over_the_dopants'_density_ang3": 1.95, "gap's_further_change_eV": -0.042}, "bands": {"method": "Each method is a self-consistent run in VASP 6.6.1 (our patched build) on the structure above, with a Gaussian smearing of 0.08 eV and no spin–orbit coupling. Our own script unfolds its orbitals by projecting them on the host's Bloch states. A doped cell's band edge is where most of the weight of the host's edge state has gone, so the dopant's own states may lie in the gap beyond it. Where the dopant splits degenerate states, an edge or valley is the mean of those that fold onto one k-point of the cell. Changes are from the same cell with no dopant, and an edge's own shift is against the mean potential at the cores of the host's atoms beyond the dopant's neighbours. A share on an atom is that of the weight within all the atoms' spheres. Carriers count as free where over half of their orbital (or 35%, if that gives a whole number of them) lies on the host's few states nearest the edge, or nearly all on its nearest dozen, and the edge itself holds some. Two filled orbitals that share one such state evenly count as one. The plane waves reach 430 eV, with the PAW files Ge_d_GW, In_d_GW and P_GW. The undoped host's Fermi surface for that many carriers comes from fine k-meshes of its primitive cell, in the same method, at 0 K, and gives the rigid bands' values. The unfolded band's shift and slope at 4 pairs of k-points then give the values with the dopant, and those with the same carriers in a uniform background in its place. Those points lie away from the array's Bragg planes, on HSE06's surface for the nearest of 0.5, 1, 2 or 3 carriers in the cell. An ordered array also slows an orbital just by mixing in the host's states that it folds nearby, as a random alloy wouldn't. So the slope is divided by that which the same mixture of up to 14 of the nearest would have in the rigid bands. The Fermi level and the edges keep the array's repulsion between those states, except among nearly level ones, whose mean is taken. The optical mass is ne²/ε₀ωp², with ωp unscreened, so a measured plasma edge lies lower by about √ε∞. It has no enhancement by phonons. None of these functionals has the carriers' dynamical screening, which narrows a real doped crystal's gap, and only the hybrid has part of their exchange. The absorption edge is the lowest vertical transition that the carriers don't block, whether or not it's allowed, with no excitons or band tails. The band that holds no carriers is taken to shift as its edge does. The array folds host states near the valence edge onto each other, and the dopant's self-consistent potential mixes them. The scattering potential is the root-mean-square matrix element between those that first become nearly level, about 0.25 eV from the edge and 0.76 Å⁻¹ apart, times the cell's volume. Where a second band is nearly level at the same wavevector, the mean includes the element with it too, which may be zero by symmetry. In the Born approximation the rate of scattering between them goes as its square. It isn't a mobility, and says nothing of scattering between other states. It's left out where the dopant mixes them strongly with further levels.", "known_error": "The masses missed our check against measured plasma energies: for 10 pairs of host and dopant, HSE06's median error was 32%, and the meta-GGAs' 19 to 34%. In HSE06, Mo in In₂O₃ got no mass, and counts as a miss. P in Ge was within 1%, Sn in In₂O₃ about 10% too light, C in GaAs 45% too heavy, and Nb in SrTiO₃ 65% too light. Two labs' masses for Al in ZnO themselves differ by a factor of 1.8. The rise of the absorption edge, or of the Fermi level over the valence edge, missed our check: for 10 donors in oxides and GaN, HSE06's was always above the measured one, by a median of 0.24 eV, or 82%, and the meta-GGAs' by 0.23 to 0.29 eV. It had the right order in 39 of the 41 pairs of one lab's samples that differ by over 0.05 eV. The gap's narrowing by carriers missed our check: for Si in β-Ga₂O₃ and Zn in GaAs, HSE06 gave only about 12% of that inferred from measurements, and the meta-GGAs about 5%. In our tests on F in ZnO and Al in Si, a cutoff of 620 eV with finer grids moved the meta-GGAs' change of gap, Fermi level and mass by at most 1%. For Al in 54 atoms of Si, a finer k-mesh moved HSE06's by 3%, 1% and under 1%. The array's shape matters. For 147 dopants in two shapes of cell, scaled to one concentration, r²SCAN's change of gap differed by a median of 0.012 eV (28% of it), and for one in ten by over 0.04 eV, or more than its own size. Between two shapes of cell, for 120 donors and acceptors in r²SCAN, the dopant's effect on the Fermi level differed by a median of 0.006 eV (2% of its depth), and for one in ten by over 0.04 eV (9%). Its effect on the mass differed by under 4% of the mass for nine in ten. ", "HSE06, a screened hybrid": {"k_mesh": "2×2×2, shifted off Γ", "spin": "It was run without spin.", "outcome": "Each dopant gives 1 free hole to the host's valence band, or 1.2×10²¹ cm⁻³.", "undoped_gap_eV": 1.393, "gap_change_eV": -0.17, "conduction_edge": {"shift_eV": 0.123, "weight_kept_percent": 97, "on_the_dopant_percent": 2.6}, "valence_edge": {"shift_eV": 0.293, "weight_kept_percent": 85, "on_the_dopant_percent": 13.0, "split_between": [{"shift_eV": -0.627, "weight_percent": 14}, {"shift_eV": 0.293, "weight_percent": 84}]}, "free_holes": {"with_the_dopant": {"fermi_level_below_the_valence_edge_eV": 0.227, "fermi_level_below_the_conduction_edge_eV": 1.45, "optical_mass_in_electron_masses": 0.492, "unscreened_plasma_energy_eV": 1.85}, "undoped_in_a_uniform_background": {"gap_change_eV": -0.009, "fermi_level_below_the_valence_edge_eV": 0.289, "absorption_edge's_rise_eV": 0.501, "optical_mass_in_electron_masses": 0.517, "unscreened_plasma_energy_eV": 1.81}, "undoped_with_rigid_bands": {"fermi_level_below_the_valence_edge_eV": 0.284, "absorption_edge's_rise_eV": 0.506, "optical_mass_in_electron_masses": 0.516, "unscreened_plasma_energy_eV": 1.81, "states_at_the_fermi_level_per_eV_cm3": 6.8e+21}}, "band_at_the_fermi_surface": {"slope_over_the_undoped_band's": 1.05, "at_each_pair_of_k_points": [1.04, 1.07, 1.05, 1.04], "with_only_the_seven_nearest_put_down_to_the_array": 1.02, "with_the_array's_own_slowing": 0.87, "weight_kept_percent": 63, "on_the_dopant_percent": 16.0, "mostly_in_its_shell": "p", "on_the_replaced_atom_when_undoped_percent": 4.6}, "scattering_potential_for_holes_eV_ang3": 170.0, "notes": ["The mass with the dopant is rough, and may change much with the cell, since the band keeps only 63% of its weight at the sampled k-points."]}, "r²SCAN, a meta-GGA": {"k_mesh": "6×6×6, shifted off Γ", "spin": "It was run without spin.", "outcome": "Each dopant gives 1 free hole to the host's valence band, or 1.2×10²¹ cm⁻³.", "gap_change_eV": -0.137, "conduction_edge": {"shift_eV": 0.134, "weight_kept_percent": 97, "on_the_dopant_percent": 2.3}, "valence_edge": {"shift_eV": 0.271, "weight_kept_percent": 84, "on_the_dopant_percent": 13.0, "split_between": [{"shift_eV": -0.583, "weight_percent": 14}, {"shift_eV": 0.271, "weight_percent": 84}]}, "free_holes": {"with_the_dopant": {"fermi_level_below_the_valence_edge_eV": 0.218, "fermi_level_below_the_conduction_edge_eV": 1.164, "absorption_edge's_rise_eV": 0.298, "optical_mass_in_electron_masses": 0.515, "unscreened_plasma_energy_eV": 1.81}, "undoped_in_a_uniform_background": {"gap_change_eV": 0.024, "fermi_level_below_the_valence_edge_eV": 0.271, "absorption_edge's_rise_eV": 0.511, "optical_mass_in_electron_masses": 0.54, "unscreened_plasma_energy_eV": 1.77}, "undoped_with_rigid_bands": {"fermi_level_below_the_valence_edge_eV": 0.273, "absorption_edge's_rise_eV": 0.49, "optical_mass_in_electron_masses": 0.534, "unscreened_plasma_energy_eV": 1.78, "states_at_the_fermi_level_per_eV_cm3": 7.1e+21}, "rigid_bands'_change_with_spin_orbit_coupling": {"fermi_level's_depth_eV": 0.029, "optical_mass_percent": 4}}, "band_at_the_fermi_surface": {"slope_over_the_undoped_band's": 1.04, "at_each_pair_of_k_points": [1.03, 1.06, 1.03, 1.03], "with_only_the_seven_nearest_put_down_to_the_array": 1.01, "with_the_array's_own_slowing": 0.86, "weight_kept_percent": 63, "on_the_dopant_percent": 16.0, "mostly_in_its_shell": "p", "on_the_replaced_atom_when_undoped_percent": 4.6}, "scattering_potential_for_holes_eV_ang3": 150.0, "notes": ["The mass with the dopant is rough, and may change much with the cell, since the band keeps only 63% of its weight at the sampled k-points."]}, "TASK, a meta-GGA made for band gaps": {"k_mesh": "6×6×6, shifted off Γ", "spin": "It was run without spin.", "outcome": "Each dopant gives 1 free hole to the host's valence band, or 1.2×10²¹ cm⁻³.", "gap_change_eV": -0.171, "conduction_edge": {"shift_eV": 0.13, "weight_kept_percent": 97, "on_the_dopant_percent": 2.5}, "valence_edge": {"shift_eV": 0.301, "weight_kept_percent": 84, "on_the_dopant_percent": 13.0, "split_between": [{"shift_eV": -0.61, "weight_percent": 15}, {"shift_eV": 0.301, "weight_percent": 84}]}, "free_holes": {"with_the_dopant": {"fermi_level_below_the_valence_edge_eV": 0.221, "fermi_level_below_the_conduction_edge_eV": 1.886, "optical_mass_in_electron_masses": 0.499, "unscreened_plasma_energy_eV": 1.84}, "undoped_in_a_uniform_background": {"gap_change_eV": 0.03, "fermi_level_below_the_valence_edge_eV": 0.283, "absorption_edge's_rise_eV": 0.515, "optical_mass_in_electron_masses": 0.52, "unscreened_plasma_energy_eV": 1.8}, "undoped_with_rigid_bands": {"fermi_level_below_the_valence_edge_eV": 0.286, "absorption_edge's_rise_eV": 0.488, "optical_mass_in_electron_masses": 0.514, "unscreened_plasma_energy_eV": 1.81, "states_at_the_fermi_level_per_eV_cm3": 6.8e+21}}, "band_at_the_fermi_surface": {"slope_over_the_undoped_band's": 1.03, "at_each_pair_of_k_points": [1.02, 1.05, 1.03, 1.02], "with_only_the_seven_nearest_put_down_to_the_array": 1.0, "with_the_array's_own_slowing": 0.85, "weight_kept_percent": 62, "on_the_dopant_percent": 17.0, "mostly_in_its_shell": "p", "on_the_replaced_atom_when_undoped_percent": 4.6}, "scattering_potential_for_holes_eV_ang3": 170.0, "notes": ["The mass with the dopant is rough, and may change much with the cell, since the band keeps only 62% of its weight at the sampled k-points."]}, "LAK, a meta-GGA made for gaps and bonding": {"k_mesh": "6×6×6, shifted off Γ", "spin": "It was run without spin.", "outcome": "Each dopant gives 1 free hole to the host's valence band, or 1.2×10²¹ cm⁻³.", "gap_change_eV": -0.173, "conduction_edge": {"shift_eV": 0.131, "weight_kept_percent": 96, "on_the_dopant_percent": 2.3}, "valence_edge": {"shift_eV": 0.304, "weight_kept_percent": 81, "on_the_dopant_percent": 14.0, "split_between": [{"shift_eV": -0.532, "weight_percent": 18}, {"shift_eV": 0.304, "weight_percent": 81}]}, "free_holes": {"with_the_dopant": {"fermi_level_below_the_valence_edge_eV": 0.194, "fermi_level_below_the_conduction_edge_eV": 1.626, "optical_mass_in_electron_masses": 0.553, "unscreened_plasma_energy_eV": 1.75}, "undoped_in_a_uniform_background": {"gap_change_eV": 0.018, "fermi_level_below_the_valence_edge_eV": 0.256, "absorption_edge's_rise_eV": 0.47, "optical_mass_in_electron_masses": 0.575, "unscreened_plasma_energy_eV": 1.71}, "undoped_with_rigid_bands": {"fermi_level_below_the_valence_edge_eV": 0.258, "absorption_edge's_rise_eV": 0.454, "optical_mass_in_electron_masses": 0.569, "unscreened_plasma_energy_eV": 1.72, "states_at_the_fermi_level_per_eV_cm3": 7.5e+21}}, "band_at_the_fermi_surface": {"slope_over_the_undoped_band's": 1.03, "at_each_pair_of_k_points": [1.02, 1.05, 1.02, 1.02], "with_only_the_seven_nearest_put_down_to_the_array": 1.0, "with_the_array's_own_slowing": 0.83, "weight_kept_percent": 58, "on_the_dopant_percent": 17.0, "mostly_in_its_shell": "p", "on_the_replaced_atom_when_undoped_percent": 4.6}, "scattering_potential_for_holes_eV_ang3": 170.0, "notes": ["The mass with the dopant is rough, and may change much with the cell, since the band keeps only 58% of its weight at the sampled k-points."]}}, "run_times": ["PBEsol relaxation of a doped cell in VASP, 6 runs (64 atoms): 118 to 1,110 s each on 16 vCPUs (AMD EPYC, Intel Xeon).", "r²SCAN relaxation of a doped cell in VASP, 3 runs (64 atoms): 450 to 5,427 s each on 32 vCPUs (AMD EPYC).", "r²SCAN relaxation of a doped cell in VASP (32 atoms): 444 s on 16 vCPUs (AMD EPYC).", "r²SCAN bands of the doped cell in VASP (32 atoms): 1,366 s on 16 vCPUs (AMD EPYC).", "r²SCAN stress of the doped cell in VASP (32 atoms): 1,377 s on 16 vCPUs (Intel Xeon).", "r²SCAN stress of the undoped cell in VASP (32 atoms): 1,008 s on 16 vCPUs (AMD EPYC).", "r²SCAN bands of the undoped cell in VASP (32 atoms): 991 s on 16 vCPUs (AMD EPYC).", "r²SCAN bands of the undoped cell with carriers in a uniform background in VASP (32 atoms): 815 s on 16 vCPUs (AMD EPYC).", "TASK bands of the doped cell in VASP (32 atoms): 458 s on 16 vCPUs (AMD EPYC).", "TASK bands of the undoped cell in VASP (32 atoms): 1,306 s on 16 vCPUs (AMD EPYC).", "TASK bands of the undoped cell with carriers in a uniform background in VASP (32 atoms): 947 s on 16 vCPUs (AMD EPYC).", "LAK bands of the doped cell in VASP (32 atoms): 1,044 s on 16 vCPUs (AMD EPYC).", "LAK bands of the undoped cell in VASP (32 atoms): 1,394 s on 16 vCPUs (AMD EPYC).", "LAK bands of the undoped cell with carriers in a uniform background in VASP (32 atoms): 1,735 s on 16 vCPUs (Intel Xeon).", "HSE06 bands of the doped cell in VASP (32 atoms): 1,617 s on 32 vCPUs (AMD EPYC).", "HSE06 bands of the undoped cell in VASP (32 atoms): 1,418 s on 32 vCPUs (AMD EPYC).", "HSE06 bands of the undoped cell with carriers in a uniform background in VASP (32 atoms): 1,923 s on 32 vCPUs (AMD EPYC)."]}